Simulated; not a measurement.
{"formula": "InAlP2", "space_group": "P-4m2", "property": "a dopant's or impurity's charge states, levels and formation energy", "of": {"defect": "interstitial Li"}, "series": ["Guests between the atoms in InAlP2 (P-4m2)", "Li between the atoms in different crystals"], "results": {"r²SCAN": {"method": {"name": "r²SCAN supercell at one k-point, searched from several starting structures in PBEsol, corrected for its size, and set against HSE06's band edges, with the energies of the states that are stable or nearly so from a larger supercell of 96 atoms", "program": "VASP 6.6.1 for the supercells and the alignment of the band edges, and our DFT code for the host's permittivities, gap in HSE06 and competing phases, with our own scripts for the search, the relaxations and the size correction", "known_error": "As it's run here, against 10 measured levels of interstitials (all in Si or Ge), this method was 0.08 eV off on average, or 7% of the gap (18% at worst), where guessing mid-gap is 27% off. Any that it didn't find in the gap (2) count as at its edge. That passed our mark. The tests of the method as it's run here weren't blind: the calculation, and our rules for which values count, were refined after results on those cases had been seen, though nothing was fitted to them. Formation energies were checked only for 8 interstitial 3d metals in Si, and were 0.43 eV (16%) from measured ones on average, and mostly too low.", "formation_energies": "They are VASP's, all lowered by 0.01 eV, which is our DFT code's difference from it on single points at a charge of +1, each with its own elements. That is because VASP's PAW files here are lighter."}, "values": {"host_band_gap_in_HSE06_eV": 2.27, "stable_charges": [1, 0], "transition_levels": [{"charges": "+1/0", "rests_on": "a hydrogen-like model with r²SCAN's band mass", "above_valence_band_eV": 2.22, "below_conduction_band_eV": 0.05, "kind": "shallow donor"}], "formation_energy_with_fermi_level_at_valence_band_top_eV": {"+1": -0.7, "0": 1.52}, "formation_energy_with_fermi_level_in_mid_gap_eV": 0.44, "growth_for_these_energies": {"favours_the_defect": "most", "chemical_potentials_from_elements_at_0_K_eV": {"Li": -0.98}, "in_equilibrium_with": ["the phases into which the crystal would decompose, in its place", "elemental In", "solid InP from the Materials Project", "solid AlP from the Materials Project", "solid Li₃AlP₂ from our own calculations"]}}, "bader_charges": {"method": "Bader's partition of r²SCAN's density in our DFT code, on VASP's structures and spins, in units of e. They are usually much smaller than formal charges.", "by_the_cell's_charge": {"+1": {"guest": 0.86, "nearest_neighbours": [{"element": "In", "count": 2, "mean_charge": 0.95, "in_the_perfect_crystal": 0.97}, {"element": "Al", "count": 4, "mean_charge": 2.2, "in_the_perfect_crystal": 2.2}, {"element": "P", "count": 4, "mean_charge": -1.69, "in_the_perfect_crystal": -1.59}]}}}, "second_code": {"method": "Our DFT code repeated the stable states in r²SCAN as single points on VASP's structures and spins, with its own PAW files and its own energies of the elements. It then searched each for a lower electronic state, with the spin free and the atoms held. The structures, the band edges, any change in a larger supercell and any hydrogen-like estimate are taken from the first calculation, so those aren't checked.", "formation_energy_from_the_elements_in_mid_gap": {"VASP_eV": -0.54, "dft_eV": -0.54, "difference_as_percent": -1.3}, "search_by_charge": {"+1": "It found no state more than 0.05 eV lower."}}}, "HSE06": {"method": {"name": "HSE06 supercell at one k-point, with the atoms relaxed from where r²SCAN left them after a search in PBEsol, and corrected for its size, with r²SCAN's changes of energy in a larger supercell of 96 atoms", "program": "Our DFT code, after the semilocal runs in VASP 6.6.1, with our own scripts for the search, the relaxations and the size correction", "known_error": "As it's run here, against 9 measured levels of interstitials (all in Si or Ge), this method was 0.13 eV off on average, or 12% of the gap (28% at worst), where guessing mid-gap is 26% off. Any that it didn't find in the gap (2) count as at its edge. That missed our pass mark, since it lacked over a fifth of the levels. It gave no value for 1 more. The tests of the method as it's run here weren't blind: the calculation, and our rules for which values count, were refined after results on those cases had been seen, though nothing was fitted to them."}, "values": {"host_band_gap_eV": 2.27, "stable_charges": [1, 0], "transition_levels": [{"charges": "+1/0", "rests_on": "a hydrogen-like model with r²SCAN's band mass", "above_valence_band_eV": 2.22, "below_conduction_band_eV": 0.05, "kind": "shallow donor"}]}}, "DD-RSH-CAM": {"method": {"name": "DD-RSH-CAM supercell at one k-point, with the atoms relaxed from where r²SCAN left them after a search in PBEsol, and corrected for its size, with r²SCAN's changes of energy in a larger supercell of 96 atoms", "program": "Our DFT code, after the semilocal runs in VASP 6.6.1, with our own scripts for the search, the relaxations and the size correction", "known_error": "As it's run here, against 9 measured levels of interstitials (all in Si or Ge), this method was 0.23 eV off on average, or 20% of the gap (54% at worst), and mostly too high, where guessing mid-gap is 26% off. Any that it didn't find in the gap (2) count as at its edge. That missed our pass mark, since it lacked over a fifth of the levels. It gave no value for 1 more. The tests of the method as it's run here weren't blind: the calculation, and our rules for which values count, were refined after results on those cases had been seen, though nothing was fitted to them."}, "values": {"host_band_gap_eV": 2.38, "stable_charges": [1, 0], "transition_levels": [{"charges": "+1/0", "rests_on": "a hydrogen-like model with r²SCAN's band mass", "above_valence_band_eV": 2.33, "below_conduction_band_eV": 0.05, "kind": "shallow donor"}]}}}, "agreement": "The functionals r²SCAN, HSE06 and DD-RSH-CAM agree that this defect can turn positive (a donor level), and that it is stable at a charge of +1 and 0. A level counts here however deep it is, and needn't dope the crystal. The one level that can be compared is (+1/0): r²SCAN, HSE06 and DD-RSH-CAM make it shallow by the same hydrogen-like model, and differ by under 1% of the gap. These results aren't independent: the hybrids start from r²SCAN's structures and spins, or from each other's, and try no other charge, and r²SCAN takes HSE06's band edges.", "formation_energy_from_the_elements_in_mid_gap": {"about": "The guest comes from its element at 0 K, and any atom that it replaces returns to its own, so no compound limits their chemical potentials. The Fermi level is in the middle of HSE06's gap, and each method has its own lowest charge there. The elements have r²SCAN's structures and magnetic orders in each method, but for weak moments and moves worth under 0.05 eV, and any change that r²SCAN found in a larger supercell is added in each. Unless it's noted otherwise, the r²SCAN and rev-vdW-DF2 values are VASP's, shifted by our DFT code's difference from it on single points in r²SCAN. The HSE06 value comes from the same code and supercells as its levels, with no dispersion forces. The rev-vdW-DF2 value comes from single points in VASP on r²SCAN's structures and spins, at each charge within 0.5 eV of the lowest in r²SCAN. HSE06's and rev-vdW-DF2's formation energies haven't been checked against measurements.", "r²SCAN": {"program": "VASP, shifted towards our DFT code", "charge": 1, "energy_eV": -0.54}, "HSE06": {"program": "our DFT code", "charge": 1, "energy_eV": -0.52, "by_charge_with_fermi_level_at_valence_band_top_eV": {"+1": -1.65}}, "rev-vdW-DF2": {"program": "VASP, shifted towards our DFT code", "charge": 1, "energy_eV": -0.43}, "agreement": {"on_the_sign": "they agree", "spread_eV": 0.11, "spread_as_percent_of_the_mean_size": 22}}, "explaining_quantities": {"about": "These are for the first supercell, and the charges that came out stable, except those whose energy is only an estimate. Each functional relaxes from the last one's structure, and stops once it's predicted to gain under 8 meV more (16 in r²SCAN, after its first step), so distances may be a few hundredths of an Å off its own minimum, or still the last one's. One k-point can split bonds that should be equal, by as much as 6% for a soft centre in a narrow gap, and so a splitting of that size doesn't show a real distortion. A guest's move off its site may be false too. Orbitals are Kohn–Sham ones at the supercell's one k-point, which misses the band edges, and count from that functional's own valence-band top with no correction for the cell's charge, so they aren't transition levels. The nearest atoms needn't all be bonded.", "host_band_edges_on_r²SCAN's_structure_with_the_mean_potentials_aligned": {"r²SCAN": {"valence_band_top_eV": 0.0, "conduction_band_bottom_eV": 1.92}, "HSE06": {"valence_band_top_eV": -0.27, "conduction_band_bottom_eV": 2.0}}, "host_static_permittivity_in_r²SCAN_principal_values": [10.9, 10.9, 11.0], "r²SCAN": {"moments_and_shares": "within VASP's atomic spheres", "by_charge": {"+1": {"no_atom_moved_in_this_functional": true, "nearest_atoms_Å": {"P": [2.41, 2.41, 2.42, 2.43], "Al": [2.88, 2.89, 2.89, 2.9], "In": [2.91, 2.93]}, "largest_move_of_a_host_atom_Å": 0.08, "the_cell's_moment_μB": 0, "highest_filled_orbital": {"eV": -0.44, "percent_on_the_guest": 0}, "lowest_empty_orbital": {"eV": 2.09, "percent_on_the_guest": 1}}}}, "HSE06": {"moments_and_shares": "Hirshfeld's and Voronoi's, in our DFT code", "by_charge": {"+1": {"no_atom_moved_in_this_functional": true, "nearest_atoms_Å": {"P": [2.41, 2.42, 2.42, 2.43], "Al": [2.88, 2.89, 2.89, 2.9], "In": [2.91, 2.93]}, "largest_move_of_a_host_atom_Å": 0.08, "the_cell's_moment_μB": 0, "highest_filled_orbital": {"eV": -0.48, "percent_on_the_guest": 0}, "lowest_empty_orbital": {"eV": 2.48, "percent_on_the_guest": 2}}}}, "DD-RSH-CAM": {"moments_and_shares": "Hirshfeld's and Voronoi's, in our DFT code", "by_charge": {"+1": {"nearest_atoms_Å": {"P": [2.4, 2.41, 2.41, 2.42], "Al": [2.88, 2.89, 2.89, 2.9], "In": [2.92, 2.93]}, "largest_move_of_a_host_atom_Å": 0.08, "the_cell's_moment_μB": 0, "highest_filled_orbital": {"eV": -0.47, "percent_on_the_guest": 0}, "lowest_empty_orbital": {"eV": 2.6, "percent_on_the_guest": 2}}}}}, "structure": {"host": {"relaxed_in": "r²SCAN", "relaxed_by": "our DFT code", "cell": {"a": 4.016, "c": 5.694}, "sites": [["In", "1a", 0, 0, 0], ["Al", "1c", 0.5, 0.5, 0.5], ["P", "2g", 0, 0.5, 0.2724]], "starting_structure": "a calculated one, made by putting other elements into a structure from the Materials Project or the Crystallography Open Database and relaxing it with the learned potential PET-OMat"}, "defect_in_r²SCAN": {"supercell_vectors_Å": [[-4.016, -8.033, -5.694], [4.016, -8.033, 5.694], [-8.033, 4.016, 5.694]], "the_16_nearest_atoms_from_the_guest_by_charge_Å": {"+1": [["P", -0.01, 2.03, -1.3], ["P", -0.01, -2.03, -1.3], ["P", 2.03, -0.01, 1.32], ["P", -2.04, -0.01, 1.32], ["Al", 2.03, 2.04, 0.01], ["Al", 2.03, -2.05, 0.01], ["Al", -2.05, 2.03, 0.01], ["Al", -2.05, -2.05, 0.01], ["In", -0.01, -0.01, -2.91], ["In", 0.0, 0.0, 2.93], ["P", 4.02, 2.0, -1.28], ["P", 4.02, -2.01, -1.28], ["P", 1.99, 4.03, 1.3], ["P", -2.01, 4.02, 1.31], ["P", -4.03, 2.0, -1.29], ["P", 1.99, -4.04, 1.3]]}}}, "notes": {"on all the methods": ["Charges from +1 to −1 were calculated, in a supercell of 48 atoms whose images lie 10.6 Å apart. There, at one mean-value k-point, away from Γ, VASP relaxed 37 defect structures with PBEsol, and then, with r²SCAN, the best at each charge that the defect held. A relaxation stops, often at its first step in the second functional, once it is predicted to gain under 4 meV more in the first or 8 meV in the second (16 after its first step), and that gain is counted. One that runs out of steps may have up to 50 meV left. The size correction (after Kumagai and Oba) uses a static permittivity of 10.9 to 11.0 by axis. Of the structures in PBEsol, 24 began from random places, at a charge of +1. An earlier best structure at each such charge was also relaxed further in PBEsol, towards a tolerance of 0.2 meV. Where PBEsol left other forms near the best there, the lowest few were relaxed in r²SCAN too. That stage found no clearly lower state that is counted.", "Only its likeliest places and some random ones were calculated, so a lower one may have been missed.", "A guest that takes a host atom's site, and leaves that atom between the others, can count as this defect too, but the search often misses such forms. The values aren't compared with those of the two as separate defects, which may cost less.", "Only the nearest neighbours are listed, so longer bonds may be left out.", "Every value leaves out spin–orbit coupling, which in r²SCAN narrows the host's gap by 0.05 eV (3%).", "The host was relaxed with its symmetry kept. On a coarser k-mesh that both codes took, VASP's gap with the supercell's PAW files differs from our DFT code's in HSE06 by +0.003 eV (+0.1%), and in DD-RSH-CAM by +0.011 eV (+0.5%).", "DD-RSH-CAM's share of exact exchange comes from the electronic permittivity in r²SCAN, and wasn't made self-consistent. Fitted to the screening in the random-phase approximation on r²SCAN's bands, its inverse range is 1.22 Å⁻¹.", "The search can still miss a lower structure. In 91 settled defects of a random sample, twelve further random starting structures at each charge that they held lowered the least energy at some Fermi level by over 0.1 eV in 11, in r²SCAN's first supercell. The median of those falls was 0.4 eV (17% of the gap), and the largest 1.9 eV. Counting unstable charges too, 27 of 424 states fell by over 0.1 eV. This record's search had one more round than was tested there, and how often that still misses a structure wasn't measured.", "To scale any error here, 0.1 eV is 4.4% of this crystal's gap in HSE06. The tests and other runs of ours that the methods' notes cite mostly used earlier builds of the programs."], "on r²SCAN": ["Aligned by the mean electrostatic potential, HSE06's valence-band top lies 0.27 eV below r²SCAN's, and its conduction-band bottom 0.08 eV above r²SCAN's, whose gap is 1.92 eV with the supercell's settings. Unless it is said below, a deep level stays put while those edges move, so its depth changes by that edge's shift.", "With r²SCAN, VASP also relaxed the states that are stable or nearly so in a larger supercell, of 96 atoms whose images lie 13.9 Å apart, and corrected them likewise. That changed their energies by +0.01 eV at +1. The results include those changes, while the structures are the first cell's. Any other charge takes the change of the nearest one that was repeated. Counting from the valence-band top, the first cell alone gave (+1/0) shallow, about 0.047 eV from the conduction-band bottom by a hydrogen-like model.", "The level (+1/0) is shallow: no deeper state of its electron was found by a search that began in PBEsol, and a hydrogen-like model with a calculated band mass of 0.42 free-electron masses binds it by roughly 0.047 eV.", "At a charge of +1, it has 4 P at 2.42 Å, 4 Al at 2.88 to 2.90 Å and 2 In at 2.92 Å.", "These energies put the crystal 14 meV per atom above its competing phases of other formulas, which is within the functional's error, so it is taken as level with them, which narrows the chemical potentials' range or fixes them. From its element at 0 K, whatever else that would form, it costs 0.98 eV less.", "With the Fermi level less than 0.70 eV above the valence-band top its energy is below zero, so it would form until it had pushed the Fermi level back.", "The chemical potentials rest on energies at 0 K in r²SCAN, by our DFT code, of the elements, the host and any competing phases, each relaxed within its symmetry and searched for lower magnetic states in small cells. Those phases were picked from lists of known and predicted crystals by earlier calculations and learned potentials' estimates, so one may have been missed. Unmeasured cells that seem to be only the host with a little of the guest weren't counted.", "The potentials depend on a compound of which our lists have no measured structure. If it isn't really so stable, the defect would usually cost less."], "on HSE06": ["Our DFT code then relaxed the perfect cell and two of the defect's structures in HSE06, on the same lattice. The perfect cell's atoms moved by up to 0.01 Å, which gained 0.00 eV, and the defect's structures were given the same moves beforehand. The valence-band top and the gap of 2.27 eV are HSE06's by our DFT code for the crystal's own cell, whose atoms were relaxed likewise, but on a k-mesh and with its symmetry kept. That hardly changed the gap.", "At each structure's end our DFT code searched for a lower electronic state, with the net spin free. The atoms were held in that search, so it can miss a state that is lower only once they have moved. For the states that count it found none more than 0.03 eV lower.", "With r²SCAN, VASP also relaxed the states that are stable or nearly so in a larger supercell, of 96 atoms whose images lie 13.9 Å apart, and corrected them likewise. That changed their energies by +0.01 eV at +1. HSE06 wasn't run in that cell, and its energies at those charges are given the same changes. Any other charge takes the change of the nearest one that was repeated.", "As the Fermi level rises through the gap, the defect's charge goes from +1 to 0. (+1/0) is shallow: no deeper state of its electron was found, and a hydrogen-like model with a calculated band mass of 0.42 free-electron masses binds it by roughly 0.047 eV. No negative state was found to be stable in the gap.", "Counting from the valence-band top, the study from r²SCAN's energies, in the same gap, has (+1/0) shallow, about 0.047 eV from the conduction-band bottom by a hydrogen-like model.", "At a charge of +1, it has 4 P at 2.42 Å, 4 Al at 2.89 Å and 2 In at 2.92 Å.", "In HSE06 some of the charge is in a band at a charge of 0, so that state is left out.", "The defect's own relaxation in HSE06 gained 0.00 eV at +1.", "These further numbers aren't settled. A state at a charge of 0 isn't counted, since some of the charge is in a band. If it is counted, then by HSE06's own states, at +1 and 0, (+1/0) lies 0.04 eV below the conduction-band bottom. The energy of so spread an electron depends on the cell. At its one k-point, the perfect crystal's lowest empty level lies 0.28 eV above the conduction-band bottom, and the electron gains up to 0.12 eV by exchange with itself.", "A shallow level's depth isn't the hybrid's own, since the model takes the mass and permittivity that the study in r²SCAN used."], "on DD-RSH-CAM": ["Our DFT code then relaxed the perfect cell and two of the defect's structures in DD-RSH-CAM, on the same lattice. The perfect cell's atoms hardly moved. The valence-band top and the gap of 2.38 eV are DD-RSH-CAM's by our DFT code for the crystal's own cell, whose atoms were relaxed likewise, but on a k-mesh and with its symmetry kept. That hardly changed the gap. DD-RSH-CAM's share of exact exchange falls from 100% at short range to 12% at long range, which is the inverse of the crystal's electronic permittivity, and is half way between at 0.4 Å.", "At each structure's end our DFT code searched for a lower electronic state, with the net spin free. The atoms were held in that search, so it can miss a state that is lower only once they have moved. For the states that count it found none more than 0.03 eV lower.", "With r²SCAN, VASP also relaxed the states that are stable or nearly so in a larger supercell, of 96 atoms whose images lie 13.9 Å apart, and corrected them likewise. That changed their energies by +0.01 eV at +1. DD-RSH-CAM wasn't run in that cell, and its energies at those charges are given the same changes. Any other charge takes the change of the nearest one that was repeated.", "As the Fermi level rises through the gap, the defect's charge goes from +1 to 0. (+1/0) is shallow: no deeper state of its electron was found, and a hydrogen-like model with a calculated band mass of 0.42 free-electron masses binds it by roughly 0.047 eV. No negative state was found to be stable in the gap.", "Counting from the valence-band top, the study from r²SCAN's energies, in HSE06's gap of 2.3 eV, has (+1/0) shallow, about 0.047 eV from the conduction-band bottom by a hydrogen-like model.", "At a charge of +1, it has 4 P at 2.41 Å, 4 Al at 2.89 Å and 1 In at 2.92 Å.", "In DD-RSH-CAM some of the charge is in a band at a charge of 0, so that state is left out.", "The defect's own relaxation in DD-RSH-CAM gained 0.00 eV at +1.", "These further numbers aren't settled. A state at a charge of 0 isn't counted, since some of the charge is in a band. If it is counted, then by DD-RSH-CAM's own states, at +1 and 0, (+1/0) lies 0.13 eV below the conduction-band bottom. The energy of so spread an electron depends on the cell. At its one k-point, the perfect crystal's lowest empty level lies 0.29 eV above the conduction-band bottom, and the electron gains up to 0.21 eV by exchange with itself.", "A shallow level's depth isn't the hybrid's own, since the model takes the mass and permittivity that the study in r²SCAN used."]}, "run_times": ["HSE06 single point, with a search for lower states, in our DFT code (48 atoms): 75 s on 8 vCPUs (AMD EPYC).", "HSE06 relaxation, with a search for lower states, in our DFT code, 3 runs (48 to 49 atoms): 55 to 192 s each on 8 vCPUs (AMD EPYC, Intel Xeon).", "HSE06 band edges of the host in our DFT code (4 atoms): 3 s on 16 vCPUs (AMD EPYC).", "HSE06 relaxation of the host's own cell in our DFT code (4 atoms): 10 s on 8 vCPUs (Intel Xeon).", "HSE06 band edges of the host in our DFT code (4 atoms): 5 s on 8 vCPUs (AMD EPYC).", "DD-RSH-CAM single point, with a search for lower states, in our DFT code (48 atoms): 146 s on 8 vCPUs (AMD EPYC).", "DD-RSH-CAM relaxation, with a search for lower states, in our DFT code, 3 runs (48 to 49 atoms): 100 to 417 s each on 8 vCPUs (AMD EPYC, Intel Xeon).", "DD-RSH-CAM band edges of the host in our DFT code (4 atoms): 5 s on 16 vCPUs (AMD EPYC).", "DD-RSH-CAM relaxation of the host's own cell in our DFT code (4 atoms): 28 s on 8 vCPUs (Intel Xeon).", "DD-RSH-CAM band edges of the host in our DFT code (4 atoms): 12 s on 8 vCPUs (Intel Xeon).", "HSE06 single point of a reference in our DFT code (1 atoms): 7 s on 8 vCPUs (AMD EPYC).", "r²SCAN single point, with a search for lower states, in our DFT code, 2 runs (48 to 49 atoms): 29 to 37 s each on 8 vCPUs (Intel Xeon).", "r²SCAN single point of a reference in our DFT code (1 atoms): 4 s on 8 vCPUs (AMD EPYC)."]}